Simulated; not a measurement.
{"formula": "C14H20BClFeOSn", "space_group": "P-1", "property": "orbital make-up of the electronic states", "method": {"name": "r²SCAN+rVV10, with Löwdin's projections of the states", "program": "our DFT code", "known_error": "In our tests on 61 crystals, our DFT code and VASP agreed within 0.05 eV on a centre and 1 point on a share nine times in ten, but another choice of orbitals often changes a share by 10 to 60% of itself, and typically moves a centre by 0.1 eV, or by 0.3 for an early metal's d and 0.7 for a metal's p."}, "notes": ["Our DFT code projects the states on free atoms' orbitals, made orthogonal by Löwdin's method, and our own script averages over energy, so counts and shares are approximate.", "A shell's centre is the mean energy of the middle 80% of its filled states, over all its element's atoms, and its marks are the means around their 10% and 90% points. Its count includes its share of the bonds, so a formally empty shell has one too.", "What a shell has below the lowest energy that is counted, as in the 2s bands of N, O and F, is left out, so its count can be short.", "Energies are from the valence-band top, and states are counted down to −12 eV, or −17 for Sn 5s. A shell may have gaps between its marks, so its centre is a mean and needn't be a level. Weight in a distant band can pull a mark far out, and the centre too.", "The shares of the highest filled and the lowest empty state are means over any states that are degenerate with them. Those within 0.3 eV can differ, since a flatter band nearby can outweigh that state.", "The rest of the states lies in shells that aren't named, such as most elements' outer s, or in no orbital, as between the atoms. Most metals' empty p shells aren't projected on, so their neighbours' counts and shares take in part of that weight.", "These states are calculated without spin–orbit coupling, which would split Sn 5p.", "The remaining notes are on the crystal's structure and ground state.", "In a crystal of molecules, the gap in r²SCAN+rVV10 was typically 35 to 45% narrower than by G₀W₀ in our tests."], "structure": {"cell": {"a": 6.813, "b": 7.466, "c": 15.124, "alpha": 86.93, "beta": 83.16, "gamma": 79.94}, "sites": [["Fe", "2i", 0.0036, 0.2307, 0.1365], ["Sn", "2i", 0.1459, 0.3521, 0.3464], ["H", "2i", 0.0024, 0.8371, 0.513], ["H", "2i", 0.0689, 0.9201, 0.612], ["H", "2i", 0.0552, 0.5928, 0.1408], ["H", "2i", 0.078, 0.0853, 0.9337], ["H", "2i", 0.1098, 0.0601, 0.7552], ["H", "2i", 0.1679, 0.4158, 0.9871], ["H", "2i", 0.2041, 0.7125, 0.566], ["H", "2i", 0.2357, 0.7585, 1.0032], ["H", "2i", 0.2875, 0.7164, 0.715], ["H", "2i", 0.2921, 0.7991, 0.3879], ["H", "2i", 0.3236, 0.4607, 0.4791], ["H", "2i", 0.3445, 0.0746, 0.0271], ["H", "2i", 0.338, 0.7039, 0.2226], ["H", "2i", 0.3662, 0.5327, 0.8677], ["H", "2i", 0.3562, 0.9722, 0.4494], ["H", "2i", 0.4146, 0.2602, 0.7759], ["H", "2i", 0.478, 0.4877, 0.377], ["H", "2i", 0.4678, 0.7864, 0.125], ["H", "2i", 0.4791, 0.2682, 0.4292], ["H", "2i", 0.4547, 0.1599, 0.6236], ["B", "2i", 0.3611, 0.9932, 0.2282], ["C", "2i", 0.0578, 0.7987, 0.5772], ["C", "2i", 0.1357, 0.4549, 0.1343], ["C", "2i", 0.1445, 0.9663, 0.8964], ["C", "2i", 0.162, 0.9526, 0.8019], ["C", "2i", 0.1937, 0.3328, 0.2062], ["C", "2i", 0.1952, 0.3606, 0.0529], ["C", "2i", 0.2275, 0.7935, 0.9333], ["C", "2i", 0.2555, 0.7713, 0.7808], ["C", "2i", 0.288, 0.1801, 0.0744], ["C", "2i", 0.2899, 0.1606, 0.1691], ["C", "2i", 0.2957, 0.6733, 0.8618], ["C", "2i", 0.3864, 0.3992, 0.416], ["C", "2i", 0.3874, 0.9027, 0.3864], ["C", "2i", 0.4437, 0.7951, 0.1974], ["O", "2i", 0.3412, 0.0364, 0.3171], ["Cl", "2i", 0.0628, 0.3415, 0.6453]], "relaxed_in": "r²SCAN+rVV10", "starting_structure": "a measured one from the Crystallography Open Database"}, "values": {"filled_shells": {"Fe 3d": {"electrons_per_atom": 6.7, "centre_eV": -0.55, "lower_mark_eV": -3.6, "upper_mark_eV": 0.0}, "Sn 5s": {"electrons_per_atom": 1.1, "centre_eV": -7.89, "lower_mark_eV": -13.9, "upper_mark_eV": -5.4}, "Sn 5p": {"electrons_per_atom": 1.4, "centre_eV": -3.47, "lower_mark_eV": -6.8, "upper_mark_eV": -2.1}, "H 1s": {"electrons_per_atom": 0.6, "centre_eV": -6.03, "lower_mark_eV": -9.2, "upper_mark_eV": -4.1}, "B 2p": {"electrons_per_atom": 1.4, "centre_eV": -5.04, "lower_mark_eV": -8.6, "upper_mark_eV": -2.6}, "C 2p": {"electrons_per_atom": 3.0, "centre_eV": -5.06, "lower_mark_eV": -8.8, "upper_mark_eV": -2.0}, "O 2p": {"electrons_per_atom": 4.3, "centre_eV": -5.61, "lower_mark_eV": -8.7, "upper_mark_eV": -2.7}, "Cl 3p": {"electrons_per_atom": 5.5, "centre_eV": -2.85, "lower_mark_eV": -4.6, "upper_mark_eV": -2.2}}, "shares_within_0.3_eV_of_the_valence_band_top_percent": {"Fe 3d": 82, "C 2p": 14, "H 1s": 1, "the rest": 2}, "shares_within_0.3_eV_of_the_conduction_band_bottom_percent": {"Fe 3d": 45, "C 2p": 31, "B 2p": 14, "H 1s": 3, "O 2p": 3, "the rest": 4}, "shares_of_the_highest_filled_state_percent": {"Fe 3d": 82, "C 2p": 17, "the rest": 1}, "shares_of_the_lowest_empty_state_percent": {"Fe 3d": 42, "C 2p": 27, "B 2p": 21, "O 2p": 4, "H 1s": 4, "the rest": 4}}, "ground_state": {"method": "r²SCAN+rVV10", "program": "our DFT code", "energy_above_hull_meV_per_atom": 173, "magnetic_order": "none"}, "run_times": {"this_property": ["Our DFT code, r²SCAN+rVV10 single point with density of states (78 atoms, 48 k-points, 288-point k-mesh for the density of states): 7.0 min on 16 vCPUs (Intel Xeon)."]}}